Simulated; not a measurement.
{"formula": "FeCo3", "space_group": "Immm", "property": "electric field gradients and quadrupole couplings", "method": {"name": "r²SCAN", "program": "dft", "known_error": "In our tests on 74 crystals, none a known magnet or with a U, 83 quadrupole couplings lay typically 10% from the measured ones, but small ones can be far off, and in four salts with nearly degenerate d orbitals Fe's Mössbauer splittings were mostly 1.6 to 3 times too large."}, "notes": ["The gradients are for atoms at rest. Vzz is the tensor's principal value of largest size. A coupling is the size of eQVzz/h, for the isotope's tabulated quadrupole moment Q (Stone, IAEA, INDC(NDS)-0833, 2021). A site's number counts its element's sites in the structure's order.", "The gradients are those of the magnetic state, whose order, uneven filling of the orbitals or slight distortion can give a site a gradient or an asymmetry that the structure's symmetry forbids. Where it makes a site's atoms differ, the largest is given. An NQR line leaves out the hyperfine field of that order, which would split it.", "The remaining notes are on the crystal's structure and ground state.", "r²SCAN puts the magnetic metals Cr, Fe and Co too low in energy beside many of their compounds, so one that has been made can seem unstable, most of all where that element is among its competing phases.", "r²SCAN can give a metal moments that are too large, or that the real one lacks, and can choose the wrong order."], "caution": "Some of these results are doubtful; see the notes after them.", "values": {"sites": {"Fe": {"Vzz_1e21_V_per_m2": -1.06, "asymmetry": 0.57}, "Co1": {"Vzz_1e21_V_per_m2": 1.8, "asymmetry": 0.8, "Vzz_axis": "along b", "isotope": "59Co", "quadrupole_coupling_size_MHz": 18.3, "highest_NQR_line_MHz": 3.66}, "Co2": {"Vzz_1e21_V_per_m2": -1.07, "asymmetry": 0.96, "Vzz_axis": "along b", "isotope": "59Co", "quadrupole_coupling_size_MHz": 10.9, "highest_NQR_line_MHz": 2.09}, "Co3": {"Vzz_1e21_V_per_m2": 1.58, "asymmetry": 0.53, "Vzz_axis": "along c", "isotope": "59Co", "quadrupole_coupling_size_MHz": 16.1, "highest_NQR_line_MHz": 3.34}, "Co4": {"Vzz_1e21_V_per_m2": -1.1, "asymmetry": 0.6, "Vzz_axis": "along c", "isotope": "59Co", "quadrupole_coupling_size_MHz": 11.2, "highest_NQR_line_MHz": 2.31}}}, "structure": {"cell": {"a": 2.818, "b": 3.986, "c": 15.923}, "sites": [["Fe", "4i", 0, 0, 0.1258], ["Co", "2b", 0, 0.5, 0.5], ["Co", "2d", 0.5, 0, 0.5], ["Co", "4i", 0, 0, 0.376], ["Co", "4j", 0.5, 0, 0.2492]], "relaxed_in": "r²SCAN", "starting_structure": "a calculated one from the Alexandria database"}, "ground_state": {"method": "r²SCAN", "program": "dft", "energy_above_hull_meV_per_atom": 9, "magnetic_order": "ferromagnetic"}, "notes_on_the_results": {"notes": ["By Löwdin's projections, Co1's d orbitals hold 7.75 electrons, and dxy + dx²−y² − (dxz + dyz)/2 − dz² is +0.07, with z along the axis of Vzz; Co3's d orbitals hold 7.75 electrons, and dxy + dx²−y² − (dxz + dyz)/2 − dz² is +0.06, with z along the axis of Vzz; Co4's d orbitals hold 7.73 electrons, and dxy + dx²−y² − (dxz + dyz)/2 − dz² is −0.03, with z along the axis of Vzz. These counts move charge from anions to cations, so they compare only between sites with like neighbours, and to about 0.03 electron. A positive imbalance makes Vzz more positive, but uneven p orbitals, which aren't counted, often outweigh it.", "At Fe, a coarser mesh of k-points may change the gradient by up to a quarter, or by 0.04 × 10²¹ V/m² where it is small.", "Where the asymmetry is near 1, Vzz's sign and axis say little."]}, "run_times": {"this_property": ["r²SCAN single point with electric field gradients, 2 runs (8 atoms, spin-polarised): 71 s (2,160 k-points) and 2.3 min (5,145 k-points) on 16 vCPUs (AMD EPYC).", "r²SCAN single point (8 atoms, 1,200 k-points, spin-polarised): 40 s on 16 vCPUs (AMD EPYC).", "Together these used 67 vCPU-minutes."]}}